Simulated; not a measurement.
{"step": "Al(N(CH3)2)2Cl* → Al(N(CH3)2)Cl* + N(CH3)2*", "face": "Ni₂Al₃(10-11)", "about": "Part of a network of reactions for the thermal atomic layer deposition of Ni2Al3 on itself. The slab was cut from the crystal at rev-vdW-DF2's lattice (a = 4.023, c = 4.895 Å), and is 8.5 Å thick, with its lowest 56% of atoms held and Al outermost. In rev-vdW-DF2 it had the lowest surface energy of 27 endings of 9 low-index faces that aren't polar, each in its smallest cell, at chemical potentials midway between those of the film's equilibria with its two neighbouring solids. In rev-vdW-DF2's tests of this slab with Cl, CO and an adatom, a finer k-mesh than the energies' moved an energy of adsorption by up to 0.01 eV (0.9%), a wider cell (where the site was the same) by 0.01 eV (0.9%), and more held layers by 0.04 eV (2.9%), where the percentages are of those energies' mean size.", "method": "Plane-wave PAW DFT in our DFT code. rev-vdW-DF2 made the structures and vibrations, from starts that learned potentials proposed, and r²SCAN+rVV10, optB88-vdW and RPBE are single points on those structures. optB88-vdW is close kin to rev-vdW-DF2, so their agreement shows little, and RPBE has no dispersion, so it binds large fragments too weakly. A star marks what is adsorbed. Each fragment is alone in its cell on a clean face, where a film that grows is crowded and rough. Energies are electronic, with no zero-point energy unless they say so. The slab is Al60Ni30, with its lowest 50 atoms held, in a cell of 1.21 nm² by 25 Å, with a dipole correction. Its k-mesh is 2×2 shifted for structures and 3×3 for energies, which are extrapolated from a Gaussian smearing of 0.2 eV. Each energy had a search for lower electronic states. rev-vdW-DF2's also tested for a magnet, and the other methods have spin only where it found one. Wavenumbers are with the slab held still, so by the reduced mass the stretch of a bond to one of its atoms is too low, by up to about half where that atom is much the lighter. Reactants and products are each at their lowest found, and apart, from runs that aren't among those timed here. Free molecules and solids were relaxed in rev-vdW-DF2 too, in cells and meshes of their own, and each method has one cutoff for them and the slab. Atoms count as bonded within 1.22 times the sum of their covalent radii plus 0.1 Å, and hollows of different stacking aren't told apart.", "search": "The learned potential PET-MAD began 18 scans and 40 guesses with the bonds half made, and refined the lowest, which it also tried at 24 other places. Another learned potential climbed from 32 copies of the lowest tops. DFT tried 2 of the lowest paths, and a lower one may exist. Moves between sites and conformers are taken to be faster than the step. One calculator jumped between all these structures, which is the likely cause of any warning on its trajectory's energy.", "known_errors": ["Against 15 barriers of small molecules on Ru, Rh, Ir and NiAl, derived from measurements (three are those of functionals that match molecular beams, one of them RPBE), the mean absolute error was 0.41 eV (46% of the mean size) in rev-vdW-DF2, 0.50 (55%) in r²SCAN+rVV10, 0.35 (39%) in optB88-vdW and 0.16 (18%) in RPBE. On average rev-vdW-DF2 put the 7 from the gas 0.56 eV (77%) too low, the 5 splittings on the surface 0.29 eV (31%) too low and the 3 recombinations 0.28 eV (22%) too high. In rev-vdW-DF2, 29 differences between them of over 0.2 eV (0.87 on average) were 58% off, and 86% had the right sign. So rev-vdW-DF2 missed our pass mark (0.2 eV and 25%, with differences under 50% off and 85% right in sign). RPBE met it. Trends between faces are barely tested. No measured case had a halogen, a precursor or a large ligand, or was on Mo or a silicide.", "In all 26 whole reactions that were checked against tabulated enthalpies (of metal halides, carbonyls and RuO₄), all four methods put the way from the gaseous precursor to the film too far uphill, by a mean 1.6 to 1.9 eV a molecule (47% to 57% of the mean size). Their spread doesn't show this error, and how it's shared among the steps is unknown.", "A random 162 steps were searched again on PET-MAD alone, about three times as hard and from another seed. In rev-vdW-DF2 its top was over 0.1 eV lower (about 14% of a typical barrier) in 24, and that much higher in 11. Only 10 of the lower ones were converged saddles that lead to the products, and those were at most 0.5 eV lower.", "As a test of the program alone, VASP made r²SCAN+rVV10 single points on the same structures for 1099 steps of smaller fragments without spin. Its barriers differed from our DFT code's by a mean 0.004 eV (0.6% of their mean size), and by at most 0.03."], "outcome": "The top is a saddle that was converged on DFT's forces, with a negative curvature along its mode. DFT relaxations from its two sides gave the structures before and after it. Those could stop at 0.05 eV/Å, so either may be a shelf and no true minimum.", "top_above_the_reactants_eV": {"rev-vdW-DF2": 0.93, "r²SCAN+rVV10": 0.93, "optB88-vdW": 0.98, "RPBE": 0.92, "range": "0.06 eV, 6% of their mean size (0.05 eV without RPBE)"}, "top_above_the_free_molecule_eV": {"rev-vdW-DF2": -2.45, "r²SCAN+rVV10": -2.64, "optB88-vdW": -2.51, "RPBE": -0.98, "range": "1.66 eV, 77% of their mean size (0.19 eV without RPBE)", "signs": "agree"}, "reaction_energy_eV": {"rev-vdW-DF2": 0.21, "r²SCAN+rVV10": 0.2, "optB88-vdW": 0.29, "RPBE": -0.03, "range": "0.32 eV, 175% of their mean size (0.09 eV without RPBE)", "signs": "too near zero to tell"}, "rates": {"about": "By transition-state theory, at kT/h over the highest in free energy of the top and the two sides, with no tunnelling, diffusion or count of equivalent paths. Where two fragments meet, a constant is per site, and is to be multiplied by both coverages. The adsorbate's atoms vibrate harmonically on a rigid slab, with imaginary modes and those under 50 cm⁻¹ raised to that, which understates the entropy of what is loosely bound.", "°C": [200, 300, 400], "forward": {"rev-vdW-DF2_zero_point_change_to_the_top_eV": -0.07, "rev-vdW-DF2_prefactor_over_the_top_at_300_°C_per_s": "1.9e+13", "log10_rate_constant_per_s": {"rev-vdW-DF2": [4.1, 5.7, 6.9], "r²SCAN+rVV10": [4.0, 5.7, 6.9], "optB88-vdW": [3.6, 5.3, 6.5], "RPBE": [4.1, 5.8, 7.0], "range": [0.5, 0.5, 0.5], "range_without_RPBE": [0.5, 0.4, 0.4]}}, "backward": {"rev-vdW-DF2_zero_point_change_to_the_top_eV": -0.04, "rev-vdW-DF2_prefactor_over_the_top_at_300_°C_per_s": "3.5e+12", "log10_rate_constant_per_s": {"rev-vdW-DF2": [5.3, 6.6, 7.5], "r²SCAN+rVV10": [5.1, 6.4, 7.4], "optB88-vdW": [5.6, 6.8, 7.7], "RPBE": [2.7, 4.5, 5.7], "range": [2.9, 2.3, 2.0], "range_without_RPBE": [0.5, 0.4, 0.3]}}, "from_the_gas": {"about": "Of an ideal gas that is trapped at every collision, and then either leaves or takes this step, on 15 sites a nm².", "collisions_per_site_and_s_at_10_Pa": [6600.0, 6000.0, 5500.0], "log10_chance_per_collision": {"rev-vdW-DF2": [0.0, 0.0, 0.0], "r²SCAN+rVV10": [0.0, 0.0, 0.0], "optB88-vdW": [0.0, 0.0, 0.0], "RPBE": [0.0, 0.0, -0.1], "range": [0.0, 0.0, 0.1], "range_without_RPBE": [0.0, 0.0, 0.0]}}}, "in_rev-vdW-DF2": {"apart": {"Al(N(CH3)2)2Cl*": "Al to 3 Al; N to 1 Al (×2)", "Al(N(CH3)2)Cl*": "Al to 4 Al; N to 1 Al", "N(CH3)2*": "N to 2 Al"}, "along_the_path": {"before": {"eV_against_the_top_on_the_structures_mesh": -0.68, "parting_Al1–N6_Å": 2.0, "bonded": "Al to 3 Al; N to 1 Al (×2)"}, "top": {"eV_against_the_top_on_the_structures_mesh": 0.0, "parting_Al1–N6_Å": 3.02, "bonded": "Al to 4 Al; N to 1 Al (×2)"}, "after": {"eV_against_the_top_on_the_structures_mesh": -0.47, "parting_Al1–N6_Å": 3.65, "bonded": "Al to 4 Al; N to 2 Al; N to 1 Al"}}, "at_the_top": {"bonds_to_the_slab_Å": {"Al1–Al(s)": [2.68, 2.71, 2.75, 2.88], "N6–Al(s)": [1.89], "N15–Al(s)": [1.97]}, "own_bonds_Å": {"C2–N6": 1.46, "N6–C7": 1.46, "Al1–N15": 1.99, "C11–N15": 1.48, "N15–C16": 1.48, "Al1–Cl20": 2.17}, "bader_charge_e": -1.42, "bader_charges_e": {"Al1": 1.14, "C2": 0.31, "N6": -1.39, "C7": 0.32, "C11": 0.28, "N15": -1.52, "C16": 0.28, "Cl20": -0.81}, "work_function_eV": {"clean": 3.87, "with_it": 3.98}, "largest_move_of_a_slab_atom_Å": 0.52, "wavenumbers_cm-1": "106i 49 83 90 101 120 150 161 166 181 194 208 220 242 243 266 271 277 278 332 451 483 492 495 894 926 1015 1028 1060 1068 1096 1109 1120 1127 1204 1210 1372 1375 1390 1396 1400 1412 1414 1432 1432 1435 1449 1455 2837 2851 2862 2867 2891 2920 2931 2944 2950 2953 2980 2983", "structure_Å": "Al1 0.00 0.00 2.04; C2 3.00 1.52 2.78; H3 3.32 0.61 2.24; H4 2.59 1.20 3.76; H5 3.90 2.14 2.98; N6 2.01 2.26 2.00; C7 1.53 3.39 2.78; H8 0.69 3.90 2.27; H9 1.15 3.07 3.77; H10 2.33 4.14 2.94; C11 -2.32 -1.63 2.76; H12 -2.89 -0.79 2.32; H13 -2.22 -1.44 3.84; H14 -2.89 -2.57 2.62; N15 -0.99 -1.73 2.12; C16 -0.24 -2.81 2.78; H17 0.77 -2.90 2.35; H18 -0.14 -2.61 3.86; H19 -0.77 -3.78 2.66; Cl20 0.03 0.51 4.14; Al(s) 1.72 -0.86 0.08; Al(s) -1.49 1.09 0.09; Al(s) 1.28 1.90 0.29; Al(s) -0.97 -1.69 0.15"}}, "notes": ["No barrier was sought between the gas and its adsorbed state."], "run_times": ["a search for a fragment's poses with the learned potential PET-MAD (110 atoms): 804 s on 16 vCPUs (AMD EPYC).", "a search for a step's saddles with the learned potential PET-MAD (110 atoms): 1,144 s on 16 vCPUs (Intel Xeon).", "rev-vdW-DF2 search for a saddle and its ends in our DFT code, with the learned potential PET-MAD choosing the steps (110 atoms): 542 s on 16 vCPUs (AMD EPYC).", "rev-vdW-DF2 relaxation of a slab in our DFT code (90 atoms): 31 s on 16 vCPUs (AMD EPYC).", "rev-vdW-DF2 single point on a slab in our DFT code, with a search for lower electronic states, 3 runs (90 to 110 atoms): 43 to 650 s each on 16 vCPUs (Intel Xeon).", "r²SCAN+rVV10 single point on a slab in our DFT code, with a search for lower electronic states, 2 runs (90 to 110 atoms): 135 to 154 s each on 16 vCPUs (AMD EPYC).", "optB88-vdW single point on a slab in our DFT code, with a search for lower electronic states, 2 runs (90 to 110 atoms): 32 to 46 s each on 16 vCPUs (AMD EPYC).", "RPBE single point on a slab in our DFT code, with a search for lower electronic states, 2 runs (90 to 110 atoms): 42 to 43 s each on 16 vCPUs (AMD EPYC).", "searches for saddles and their ends with a learned potential, and not DFT (110 atoms): 28 s on one shared H100.", "rev-vdW-DF2 force constants of an adsorbate by finite differences in our DFT code, 4 runs (110 atoms): 375 to 1,382 s each on 16 vCPUs (AMD EPYC, Intel Xeon)."]}